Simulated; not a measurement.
{"formula": "Tl2BaCaI6", "space_group": "R3", "property": "orbital make-up of the electronic states", "method": {"name": "r²SCAN+rVV10, with Löwdin's projections of the states", "program": "our DFT code", "known_error": "In our tests on 61 crystals, our DFT code and VASP agreed within 0.05 eV on a centre and 1 point on a share nine times in ten, but another choice of orbitals often changes a share by 10 to 60% of itself, and typically moves a centre by 0.1 eV, or by 0.3 for an early metal's d and 0.7 for a metal's p."}, "notes": ["Our DFT code projects the states on free atoms' orbitals, made orthogonal by Löwdin's method, and our own script averages over energy, so counts and shares are approximate.", "A shell's centre is the mean energy of the middle 80% of its filled states, over all its element's atoms, and its marks are the means around their 10% and 90% points. Its count includes its share of the bonds, so a formally empty shell has one too.", "Energies are from the valence-band top, and states are counted down to −17 eV. A shell may have gaps between its marks, so its centre is a mean and needn't be a level. Weight in a distant band can pull a mark far out, and the centre too.", "The shares of the highest filled and the lowest empty state are means over any states that are degenerate with them. Those within 0.3 eV can differ, since a flatter band nearby can outweigh that state.", "The rest of the states lies in shells that aren't named, such as most elements' outer s, or in no orbital, as between the atoms. Most metals' empty p shells aren't projected on, so their neighbours' counts and shares take in part of that weight.", "The empty d shells of Ba and Ca are projected on for the shares, and not for the counts.", "The d shells of Ba and Ca are wide enough to take in part of the neighbours' states, so their weight in the filled states can be too high.", "These states are calculated without spin–orbit coupling, which would split Ba 5p, I 5p and Tl 6p.", "The remaining notes are on the crystal's structure and ground state.", "Without spin–orbit coupling, the gap in r²SCAN+rVV10 of a halide of Tl or Pb is typically about 10% too narrow.", "With spin–orbit coupling a gap in r²SCAN+rVV10 is usually too narrow, so it needn't be nearer the real one than the gap without."], "structure": {"cell": {"a": 8.607, "c": 21.768}, "sites": [["Tl", "3a", 0, 0, 0], ["Tl", "3a", 0, 0, 0.492], ["Ba", "3a", 0, 0, 0.2023], ["Ca", "3a", 0, 0, 0.6971], ["I", "9b", 0.004, 0.3832, 0.4382], ["I", "9b", 0.0554, 0.682, 0.274]], "relaxed_in": "r²SCAN+rVV10", "starting_structure": "a calculated one from the Alexandria database"}, "values": {"filled_shells": {"Tl 6s": {"electrons_per_atom": 2.0, "centre_eV": -3.82, "lower_mark_eV": -4.7, "upper_mark_eV": -0.3}, "Tl 6p": {"electrons_per_atom": 0.9, "centre_eV": null, "lower_mark_eV": null, "upper_mark_eV": -1.0}, "Ba 5p": {"electrons_per_atom": 6.0, "centre_eV": -12.53, "lower_mark_eV": -12.7, "upper_mark_eV": -11.3}, "I 5p": {"electrons_per_atom": 5.6, "centre_eV": -1.38, "lower_mark_eV": -2.4, "upper_mark_eV": -0.5}}, "shares_within_0.3_eV_of_the_valence_band_top_percent": {"I 5p": 76, "Tl 6s": 20, "Ba 5d": 2, "Ca 3d": 1, "Tl 6p": 1, "the rest": 1}, "shares_within_0.3_eV_of_the_conduction_band_bottom_percent": {"Tl 6p": 58, "Ba 5d": 15, "Ca 3d": 7, "I 5p": 6, "the rest": 13}, "shares_of_the_highest_filled_state_percent": {"I 5p": 71, "Tl 6s": 25, "Tl 6p": 1, "Ca 3d": 1, "Ba 5d": 1, "the rest": 1}, "shares_of_the_lowest_empty_state_percent": {"Tl 6p": 56, "Ba 5d": 21, "I 5p": 8, "Ca 3d": 2, "the rest": 12}}, "ground_state": {"method": "r²SCAN+rVV10", "program": "our DFT code", "energy_above_hull_meV_per_atom": 73, "magnetic_order": "none"}, "notes_on_the_results": {"notes": ["Part of Tl 6p lies far down, among the s bands, which pull its lower mark down to −11.6 eV, and can pull its centre too, which comes out at −3.12 eV, so neither is given as a value.", "The highest energy at which Ba 5p holds most of the states is −12.65 eV, and the next band begins 0.75 eV above that."]}, "run_times": {"this_property": ["Our DFT code, r²SCAN+rVV10 single point with density of states, 2 runs (10 atoms, 4×4×4 k-mesh, 8×8×8 k-mesh for the density of states): 60 to 76 s each on 16 vCPUs (Intel Xeon).", "Of these, the runs added for the analysis of the shells (methods run: r²SCAN+rVV10) used 16 vCPU-minutes.", "Of these, the runs added for the analysis of the band edges (methods run: r²SCAN+rVV10) used 20 vCPU-minutes.", "A calculation may also rest on runs that weren't added for it."]}}